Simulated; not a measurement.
{"material": "amorphous Al₀.₆Mg₀.₄O₁.₃ on monolayer WS₂", "family": "amorphous insulators on monolayer channels", "design": {"channel": "WS2", "host": "Al", "guest": "Mg", "share": 0.4, "nitrogen": 0}, "what": "one cell of amorphous Al₀.₆Mg₀.₄O₁.₃", "formula": "Al34Mg23O74", "method": "Quenched from the melt with the learned potential PET-MAD, which also gave the vibrations, and relaxed with its cell in r²SCAN (our DFT code). The gap with vibrations is from one snapshot, so its difference from the gap at rest is noisy. A gap is at Γ. It passes over one filled level for every 20 anions, and up to as many empty ones that are spread over fewer than ten atoms. The optical permittivity is from r²SCAN in VASP.", "check_against_measurements": {"summary": "This method failed its check, against 20 barriers for holes by photoemission on MoS₂ and WS₂ of one or more layers. A change of insulator was 1.31 eV off (root mean square), where 0.5 was allowed and predicting no change gives 1.28. The values were 1.0 eV off, and the worst, one each of TiO₂ and ZnO, 2.5 eV. Three changes of channel on silica were 0.95 eV off, against 0.57. Six conduction edges by internal photoemission were from 0.4 eV too low to 1.4 eV too high. These figures are from before hydrogen was tethered to the anions in the melt. The channel's gap, which the barrier for electrons subtracts, is unchecked, as are the density, the permittivity and the bonds.", "properties": {}}, "caveats": ["By our own rule, a cell is partly crystallised if its cations' strongest Bragg peak is over half a perfect crystal's. Glassy ones have 0.15 to 0.4 of it, and some lie between.", "The hybrid's gaps of these glasses can miss those of real films by about 2 eV either way. Silica's is 9.9 eV against a measured 8.9 (Afanas'ev and Stesmans, 2000)."], "quench_ps": 14.1, "partly_crystallised": false, "density_g_cm3": 2.774, "optical_permittivity_zz": 2.628, "gap_ev": {"r2scan": 3.892, "hse06": 4.944, "dielectric_dependent_pbe0": 6.946, "dielectric_dependent_pbe0_with_vibrations": 6.434}, "cations": {"Al": {"anions_around": 4.059, "median_bond_angstrom": 1.771}, "Mg": {"anions_around": 4.391, "median_bond_angstrom": 2.005}}, "largest_force_left_ev_angstrom": 0.016, "structure_from_learned_potential": {"lattice_angstrom": [[11.68, 0.0, 0.0], [0.0, 11.68, 0.0], [0.0, 0.0, 11.68]], "sites_fractional": [["Mg", 0.7555, 0.8273, 0.6235], ["O", 0.8871, 0.8756, 0.2794], ["Al", 0.939, 0.4158, 0.6826], ["Mg", 0.7383, 0.9553, 0.8265], ["O", 0.12, 0.1594, 0.2223], ["O", 0.8116, 0.5812, 0.107], ["Al", 0.9915, 0.0477, 0.93], ["O", 0.1892, 0.7397, 0.9127], ["O", 0.2167, 0.5737, 0.0694], ["O", 0.3507, 0.5487, 0.332], ["Mg", 0.7773, 0.5428, 0.5601], ["Mg", 0.8072, 0.0925, 0.0781], ["Al", 0.1124, 0.6331, 0.3696], ["O", 0.4927, 0.7575, 0.7324], ["O", 0.4514, 0.1867, 0.9518], ["O", 0.4102, 0.6145, 0.8764], ["Al", 0.2247, 0.4319, 0.7333], ["Al", 0.2336, 0.2286, 0.1576], ["O", 0.0948, 0.9719, 0.8466], ["O", 0.8603, 0.283, 0.6605], ["Mg", 0.6439, 0.7463, 0.4029], ["Mg", 0.8223, 0.0462, 0.5527], ["Al", 0.6008, 0.2446, 0.9381], ["O", 0.352, 0.7483, 0.0897], ["Mg", 0.3298, 0.5336, 0.499], ["Mg", 0.1962, 0.7293, 0.6232], ["Al", 0.3435, 0.9009, 0.0766], ["O", 0.0266, 0.7051, 0.6688], ["O", 0.7084, 0.393, 0.1887], ["O", 0.0104, 0.4471, 0.0576], ["Al", 0.4539, 0.2257, 0.3181], ["Al", 0.7246, 0.4562, 0.8413], ["O", 0.4569, 0.9048, 0.5446], ["O", 0.1577, 0.5415, 0.4839], ["Al", 0.9458, 0.5954, 0.0435], ["O", 0.6611, 0.1867, 0.8142], ["O", 0.7684, 0.7857, 0.7859], ["O", 0.9091, 0.0881, 0.4191], ["O", 0.3268, 0.938, 0.9318], ["Al", 0.3183, 0.2473, 0.9093], ["O", 0.6907, 0.1567, 0.5231], ["O", 0.8108, 0.3577, 0.9169], ["O", 0.5538, 0.5734, 0.155], ["O", 0.4863, 0.2558, 0.6401], ["O", 0.0694, 0.4254, 0.7716], ["Mg", 0.4678, 0.4605, 0.8824], ["Al", 0.7428, 0.2717, 0.2648], ["Mg", 0.9698, 0.2133, 0.3238], ["O", 0.97, 0.6775, 0.4073], ["O", 0.8285, 0.5174, 0.7326], ["Mg", 0.1645, 0.7464, 0.1246], ["Al", 0.1815, 0.8583, 0.3633], ["Al", 0.5738, 0.4262, 0.1403], ["O", 0.7155, 0.9599, 0.1302], ["Al", 0.2145, 0.878, 0.8525], ["Al", 0.3042, 0.6559, 0.9753], ["Mg", 0.6004, 0.7406, 0.8667], ["O", 0.6564, 0.172, 0.0547], ["O", 0.7005, 0.5959, 0.8902], ["Mg", 0.4236, 0.6595, 0.2277], ["O", 0.3159, 0.3872, 0.8502], ["Mg", 0.8395, 0.3804, 0.0852], ["O", 0.9904, 0.0255, 0.0762], ["O", 0.2821, 0.1653, 0.7893], ["O", 0.2744, 0.8559, 0.7155], ["Al", 0.6789, 0.6536, 0.1265], ["Al", 0.0969, 0.0174, 0.18], ["O", 0.3516, 0.3106, 0.3972], ["O", 0.6741, 0.9444, 0.3798], ["O", 0.2815, 0.1142, 0.5529], ["Al", 0.3474, 0.2061, 0.6587], ["Al", 0.824, 0.6528, 0.8211], ["O", 0.4413, 0.5063, 0.6348], ["Al", 0.1292, 0.4834, 0.154], ["Al", 0.6236, 0.0839, 0.4055], ["O", 0.5932, 0.9298, 0.9018], ["O", 0.9028, 0.8849, 0.5259], ["O", 0.7216, 0.9854, 0.6657], ["O", 0.6716, 0.4073, 0.5562], ["O", 0.4592, 0.03, 0.7196], ["Mg", 0.0875, 0.6352, 0.8082], ["Mg", 0.8299, 0.2103, 0.8235], ["O", 0.207, 0.9211, 0.1382], ["Mg", 0.1324, 0.1132, 0.7662], ["O", 0.4732, 0.1034, 0.4156], ["Al", 0.7682, 0.2924, 0.5302], ["Al", 0.6039, 0.9036, 0.0482], ["O", 0.728, 0.6947, 0.5314], ["Mg", 0.2166, 0.2546, 0.4763], ["Mg", 0.5997, 0.1177, 0.6753], ["O", 0.0831, 0.9601, 0.3231], ["O", 0.4761, 0.3586, 0.2305], ["Al", 0.7434, 0.8911, 0.2561], ["O", 0.5946, 0.4172, 0.7814], ["O", 0.2301, 0.3762, 0.1959], ["Al", 0.5458, 0.3949, 0.6417], ["Al", 0.3461, 0.4125, 0.2852], ["O", 0.934, 0.4675, 0.5404], ["Al", 0.4026, 0.7938, 0.4573], ["Mg", 0.4583, 0.0308, 0.8829], ["Al", 0.3977, 0.6353, 0.7111], ["O", 0.4907, 0.7436, 0.3539], ["O", 0.2069, 0.2461, 0.0086], ["O", 0.0636, 0.5085, 0.291], ["O", 0.6148, 0.1862, 0.291], ["Al", 0.9881, 0.759, 0.535], ["O", 0.3155, 0.9092, 0.394], ["O", 0.8608, 0.2247, 0.1795], ["Al", 0.3728, 0.0178, 0.4829], ["O", 0.3679, 0.1694, 0.2014], ["O", 0.1276, 0.8058, 0.4925], ["O", 0.6231, 0.7576, 0.0365], ["O", 0.4769, 0.9634, 0.1065], ["O", 0.7195, 0.7375, 0.2523], ["Mg", 0.8955, 0.706, 0.2565], ["O", 0.2406, 0.5854, 0.724], ["O", 0.3482, 0.6945, 0.5564], ["O", 0.2515, 0.3293, 0.6265], ["Al", 0.948, 0.9502, 0.3905], ["O", 0.5601, 0.3837, 0.9964], ["O", 0.9489, 0.6346, 0.9006], ["Al", 0.0444, 0.4442, 0.4385], ["O", 0.8187, 0.3033, 0.3904], ["Mg", 0.5087, 0.1284, 0.117], ["O", 0.8438, 0.0529, 0.9066], ["O", 0.0143, 0.1869, 0.86], ["Al", 0.4247, 0.8864, 0.6913], ["Mg", 0.0651, 0.3314, 0.9317], ["O", 0.0126, 0.6868, 0.1371], ["O", 0.0724, 0.3017, 0.4241], ["O", 0.195, 0.7288, 0.2902]]}, "structure_after_r2scan": {"lattice_angstrom": [[11.511, 0.158, -0.02], [0.158, 11.702, -0.06], [-0.02, -0.06, 11.824]], "sites_fractional": [["Mg", 0.7558, 0.8277, 0.6256], ["O", 0.8904, 0.8757, 0.2815], ["Al", 0.9397, 0.4122, 0.6784], ["Mg", 0.7399, 0.9534, 0.8285], ["O", 0.1195, 0.1619, 0.2208], ["O", 0.8084, 0.5734, 0.1003], ["Al", 0.9927, 0.0485, 0.9308], ["O", 0.1889, 0.7421, 0.9128], ["O", 0.2193, 0.5748, 0.0694], ["O", 0.3414, 0.5514, 0.3316], ["Mg", 0.7727, 0.5416, 0.5602], ["Mg", 0.8093, 0.0917, 0.0789], ["Al", 0.121, 0.6297, 0.3665], ["O", 0.4934, 0.7544, 0.7326], ["O", 0.4485, 0.1847, 0.9531], ["O", 0.4096, 0.6149, 0.8755], ["Al", 0.2235, 0.433, 0.7333], ["Al", 0.2317, 0.23, 0.155], ["O", 0.0952, 0.972, 0.845], ["O", 0.862, 0.2798, 0.6576], ["Mg", 0.6484, 0.7517, 0.4013], ["Mg", 0.825, 0.0465, 0.5575], ["Al", 0.5978, 0.2416, 0.9421], ["O", 0.3521, 0.7482, 0.0899], ["Mg", 0.3324, 0.5324, 0.4992], ["Mg", 0.1952, 0.7342, 0.6229], ["Al", 0.3448, 0.8999, 0.0763], ["O", 0.025, 0.7106, 0.6666], ["O", 0.7069, 0.3924, 0.19], ["O", 0.0114, 0.4486, 0.0552], ["Al", 0.4542, 0.2265, 0.3175], ["Al", 0.7265, 0.4547, 0.8403], ["O", 0.4605, 0.9015, 0.5457], ["O", 0.159, 0.5405, 0.4828], ["Al", 0.9434, 0.5949, 0.0394], ["O", 0.6596, 0.1864, 0.8181], ["O", 0.7669, 0.7837, 0.7846], ["O", 0.9112, 0.0901, 0.4256], ["O", 0.3287, 0.9366, 0.933], ["Al", 0.3146, 0.2489, 0.9091], ["O", 0.6905, 0.155, 0.5238], ["O", 0.8164, 0.3579, 0.9167], ["O", 0.5516, 0.574, 0.1554], ["O", 0.487, 0.2537, 0.6432], ["O", 0.0682, 0.4211, 0.7688], ["Mg", 0.4671, 0.4599, 0.8831], ["Al", 0.7426, 0.2717, 0.2652], ["Mg", 0.9706, 0.214, 0.3272], ["O", 0.9752, 0.6764, 0.4065], ["O", 0.8278, 0.5145, 0.731], ["Mg", 0.1621, 0.7496, 0.1248], ["Al", 0.181, 0.8608, 0.3655], ["Al", 0.5704, 0.4261, 0.1408], ["O", 0.7197, 0.9571, 0.128], ["Al", 0.2168, 0.8777, 0.8532], ["Al", 0.3045, 0.6564, 0.9765], ["Mg", 0.5995, 0.7401, 0.868], ["O", 0.6554, 0.1706, 0.0574], ["O", 0.6992, 0.595, 0.8862], ["Mg", 0.4196, 0.6594, 0.2303], ["O", 0.3148, 0.3875, 0.8502], ["Mg", 0.8377, 0.3847, 0.086], ["O", 0.991, 0.0268, 0.0753], ["O", 0.2804, 0.167, 0.7892], ["O", 0.2751, 0.8563, 0.7167], ["Al", 0.6773, 0.6517, 0.1273], ["Al", 0.097, 0.0205, 0.1805], ["O", 0.3517, 0.3146, 0.3971], ["O", 0.674, 0.9435, 0.3761], ["O", 0.2829, 0.1147, 0.5541], ["Al", 0.3467, 0.2059, 0.6607], ["Al", 0.8225, 0.6497, 0.8181], ["O", 0.441, 0.5054, 0.6354], ["Al", 0.1296, 0.4858, 0.1504], ["Al", 0.6248, 0.0845, 0.4055], ["O", 0.5941, 0.9281, 0.9036], ["O", 0.8997, 0.8862, 0.5238], ["O", 0.7257, 0.9874, 0.67], ["O", 0.6694, 0.4053, 0.5578], ["O", 0.4609, 0.0274, 0.7205], ["Mg", 0.0871, 0.6439, 0.8063], ["Mg", 0.8296, 0.2084, 0.8239], ["O", 0.2073, 0.9223, 0.1372], ["Mg", 0.1313, 0.1113, 0.7651], ["O", 0.4721, 0.1026, 0.4138], ["Al", 0.768, 0.2894, 0.5289], ["Al", 0.6066, 0.9019, 0.0477], ["O", 0.7306, 0.6969, 0.5304], ["Mg", 0.2192, 0.2582, 0.4781], ["Mg", 0.6007, 0.1174, 0.6787], ["O", 0.0837, 0.9652, 0.322], ["O", 0.4751, 0.3603, 0.2318], ["Al", 0.7454, 0.8903, 0.2533], ["O", 0.5953, 0.4154, 0.7826], ["O", 0.2303, 0.3769, 0.1926], ["Al", 0.5455, 0.3917, 0.6451], ["Al", 0.3426, 0.4141, 0.2855], ["O", 0.9332, 0.4678, 0.54], ["Al", 0.4041, 0.7911, 0.4599], ["Mg", 0.4568, 0.0301, 0.8816], ["Al", 0.3973, 0.6346, 0.7125], ["O", 0.4921, 0.7374, 0.357], ["O", 0.2029, 0.2466, 0.0075], ["O", 0.0655, 0.5098, 0.2882], ["O", 0.6162, 0.1867, 0.294], ["Al", 0.9872, 0.7591, 0.5322], ["O", 0.3169, 0.9079, 0.3968], ["O", 0.8622, 0.2221, 0.1823], ["Al", 0.3757, 0.0169, 0.4831], ["O", 0.3679, 0.171, 0.2021], ["O", 0.1258, 0.8127, 0.4934], ["O", 0.6243, 0.7559, 0.0367], ["O", 0.478, 0.9615, 0.108], ["O", 0.7232, 0.7368, 0.2502], ["Mg", 0.9021, 0.7067, 0.2587], ["O", 0.2384, 0.5866, 0.7236], ["O", 0.348, 0.6942, 0.5566], ["O", 0.2522, 0.3304, 0.6273], ["Al", 0.9488, 0.9521, 0.3918], ["O", 0.5568, 0.3822, 0.9984], ["O", 0.9487, 0.6338, 0.8984], ["Al", 0.0433, 0.448, 0.4366], ["O", 0.8163, 0.3038, 0.3908], ["Mg", 0.5071, 0.1261, 0.1166], ["O", 0.8435, 0.0521, 0.9075], ["O", 0.0117, 0.1857, 0.8594], ["Al", 0.4266, 0.885, 0.6907], ["Mg", 0.0567, 0.3332, 0.9277], ["O", 0.0102, 0.6856, 0.1328], ["O", 0.0735, 0.305, 0.4221], ["O", 0.1926, 0.7328, 0.2895]]}, "run_times": ["r²SCAN and HSE06 on the channel in our DFT code, 2 runs (3 to 12 atoms): 22 to 28 s each on 16 vCPUs (AMD EPYC, Intel Xeon).", "melt, quench and vibrations of the glass with PET-MAD, 6 runs (131 atoms): 1,795 to 3,274 s each on 4 vCPUs (AMD EPYC, Intel Xeon).", "r²SCAN relaxation of the glass in our DFT code, 6 runs (131 atoms): 74 to 202 s each on 16 vCPUs (AMD EPYC, Intel Xeon).", "levels of the glass in our DFT code, once with HSE06 and twice with dielectric-dependent PBE0, 6 runs (131 atoms): 227 to 406 s each on 16 vCPUs (AMD EPYC).", "melt and quench of the film with PET-MAD, 16 runs (150 atoms): 1,201 to 4,047 s each on 4 vCPUs (AMD EPYC, Intel Xeon).", "relaxation of the sheet on the film with PET-MAD and D3, 16 runs (186 atoms): 597 to 1,230 s each on 4 vCPUs (AMD EPYC).", "r²SCAN+rVV10 relaxation of the stack in our DFT code, 16 runs (186 atoms): 49 to 216 s each on 16 vCPUs (AMD EPYC, Intel Xeon)."]}